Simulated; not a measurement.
{"formula": "NaVO3", "space_group": "Pnma", "property": "orbital make-up of the electronic states", "method": {"name": "r²SCAN, with Löwdin's projections of the states", "program": "our DFT code", "known_error": "In our tests on 61 crystals, our DFT code and VASP agreed within 0.05 eV on a centre and 1 point on a share nine times in ten, but another choice of orbitals often changes a share by 10 to 60% of itself, and typically moves a centre by 0.1 eV, or by 0.3 for an early metal's d and 0.7 for a metal's p."}, "notes": ["Our DFT code projects the states on free atoms' orbitals, made orthogonal by Löwdin's method, and our own script averages over energy, so counts and shares are approximate.", "A shell's centre is the mean energy of the middle 80% of its filled states, over all its element's atoms, and its marks are the means around their 10% and 90% points. Its count includes its share of the bonds, so a formally empty shell has one too.", "What a shell has below the lowest energy that is counted, as in the 2s bands of N, O and F, is left out, so its count can be short.", "Energies are from the valence-band top, and states are counted down to −12 eV. A shell may have gaps between its marks, so its centre is a mean and needn't be a level. Weight in a distant band can pull a mark far out, and the centre too.", "The shares of the highest filled and the lowest empty state are means over any states that are degenerate with them. Those within 0.3 eV can differ, since a flatter band nearby can outweigh that state.", "The rest of the states lies in shells that aren't named, such as most elements' outer s, or in no orbital, as between the atoms. Most metals' empty p shells aren't projected on, so their neighbours' counts and shares take in part of that weight.", "The remaining notes are on the crystal's structure and ground state.", "A real form can lie above another if it is made at high pressure or temperature. DFT can also misrank two forms, as r²SCAN puts rutile above anatase, and hcp Co above bcc.", "In a chromate or an alkali metal's vanadate, the gap in r²SCAN can be too wide, as four were by 15 to 23% in our tests."], "values": {"filled_shells": {"V 3d": {"electrons_per_atom": 2.9, "centre_eV": -2.75, "lower_mark_eV": -4.3, "upper_mark_eV": -1.4}, "O 2p": {"electrons_per_atom": 4.8, "centre_eV": -1.76, "lower_mark_eV": -3.8, "upper_mark_eV": -0.2}}, "shares_within_0.3_eV_of_the_valence_band_top_percent": {"O 2p": 97, "V 3d": 1, "the rest": 1}, "shares_within_0.3_eV_of_the_conduction_band_bottom_percent": {"V 3d": 78, "O 2p": 18, "the rest": 5}, "shares_of_the_highest_filled_state_percent": {"O 2p": 99, "the rest": 1}, "shares_of_the_lowest_empty_state_percent": {"V 3d": 79, "O 2p": 16, "the rest": 5}}, "structure": {"cell": {"a": 14.3, "b": 3.591, "c": 5.336}, "sites": [["Na", "4c", 0.1722, 0.25, 0.1171], ["V", "4c", 0.4142, 0.25, 0.0749], ["O", "4c", 0.0524, 0.25, 0.4997], ["O", "4c", 0.3152, 0.25, 0.9128], ["O", "4c", 0.3893, 0.25, 0.373]], "relaxed_in": "r²SCAN", "starting_structure": "a measured one from the Crystallography Open Database"}, "ground_state": {"method": "r²SCAN", "program": "our DFT code", "energy_above_hull_meV_per_atom": 10, "magnetic_order": "none"}, "notes_on_the_results": {"notes": ["The remaining notes are on the crystal's structure and ground state.", "The crystal lies 10 meV per atom above another structure of this formula, one from the Materials Project in space group C2/c."]}, "run_times": {"this_property": ["Our DFT code, r²SCAN single point with density of states (20 atoms, 105 k-points, 704-point k-mesh for the density of states): 34 s on 16 vCPUs (AMD EPYC)."]}}